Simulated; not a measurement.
{"formula": "Sc4ZnC2Bi", "space_group": "P-6m2", "property": "magnetic ground state among collinear orders", "method": {"name": "r²SCAN", "program": "dft", "known_error": "On metals with no moment on V to Ni or in an f shell in our tests, it told rightly whether a magnet has a net moment or is an antiferromagnet in 4 of 7, gave moments to 7 of 18 that have no magnetic order, and made weak magnets' moments several times too large. Its competing phases and elements may have used any of our builds. Put on one zero, their energies agreed within 0.13 meV per atom in nine of ten, but about one magnetic run in fifty ended in another state."}, "notes": ["The moments are spins alone, and a site's is that within a sphere whose radius is about 0.4 of its atom's shortest bond.", "A label such as Sc2 counts that element's sites, in the structure's order.", "The values with spin–orbit coupling rest on a further run, with no atom moved and the spins started along c. All the others leave it out.", "r²SCAN can give a metal moments that are too large, or that the real one lacks, and can choose the wrong order."], "caution": "Some of these results are doubtful; see the notes after them.", "values": {"magnetic_order": "antiferromagnetic", "kind_of_order_is_decided_in_this_method": false, "net_moment_μB_per_formula_unit": 0.0, "site_moments_μB": {"Sc2": [0.11, -0.11], "Zn": [0.17, -0.17]}, "with_spin_orbit": {"sizes_of_spin_moments_μB": {"Zn": 0.17}}, "without_it_on_the_same_k_points": {"sizes_of_spin_moments_μB": {"Zn": 0.17}}, "list_of_orders": [{"order": "parallel spins", "energy_meV_per_magnetic_atom": 0}, {"order": "the ground state's order (spins opposed in none of the Zn–Zn pairs at 3.40 Å and all at 14.30 Å)", "energy_meV_per_magnetic_atom": 0.3}, {"order": "spins opposed in 2/3 of the Zn–Zn pairs at 3.40 Å and none at 14.30 Å", "energy_meV_per_magnetic_atom": 2.0}, {"order": "spins opposed in 2/3 of the Zn–Zn pairs at 3.40 Å and all at 14.30 Å", "energy_meV_per_magnetic_atom": 2.1}]}, "structure": {"cell": {"a": 3.403, "c": 14.304}, "sites": [["Sc", "2g", 0, 0, 0.3242], ["Sc", "2h", "1/3", "2/3", 0.157], ["Zn", "1a", 0, 0, 0], ["C", "2i", "2/3", "1/3", 0.2437], ["Bi", "1d", "1/3", "2/3", 0.5]], "relaxed_in": "r²SCAN", "starting_structure": "a calculated one from the Open Quantum Materials Database"}, "ground_state": {"method": "r²SCAN", "program": "dft", "energy_above_hull_meV_per_atom": 80}, "notes_on_the_results": {"notes": ["By their coarse meshes of k-points, the list's energies can be several meV off.", "The magnetic order is undecided, since the lowest states are too close to rank with confidence. One of them has a net moment of 1.1 μB per formula unit, and the values are for another. Spins are parallel out to 9.00 Å, and opposed in all of the Sc2–Sc2 pairs at 9.81 Å and in none at 10.06 Å. The spins form (001) layers 2.2 to 9.8 Å apart, three up and three down.", "This is the lowest state found from five collinear starts. The list's distances and energies, per magnetic atom, are from rougher runs with fewer k-points, on the structure relaxed from parallel spins. With the full k-points, and relaxed only where that promised a gain, this state lies 0.1 meV per magnetic atom below parallel spins. Relaxing this order promised next to no gain, so its structure is the one to which the parallel start relaxed. The list leaves out the state without moments, which lies at +38. The atoms that count as magnetic here are half of the Sc and all of the Zn."]}}